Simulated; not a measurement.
{"formula": "OsGa3", "space_group": "P4_2/mnm", "property": "spin–orbit splittings at the band edges", "method": {"name": "r²SCAN with spin–orbit coupling", "program": "dft", "known_error": "In our tests on 11 semiconductors with no atom heavier than tellurium, r²SCAN's split-off energies were typically 5% under the measured ones (in Carrier and Wei, arXiv:cond-mat/0403409), while its gaps are usually too narrow, and its spin splittings have had only one test against measurement (Sakano et al., arXiv:1205.3005)."}, "notes": ["The bands, and so the gap, were made self-consistent with spin–orbit coupling, with no atom moved.", "The crystal has an inversion, which with time reversal keeps every level twofold, so no band's spins are split.", "Coordinates of k are in the reciprocal axes of the conventional cell.", "The remaining notes are on the crystal's structure and ground state.", "In an intermetallic compound, boride, carbide or silicide of a transition metal, the gap in r²SCAN can be too wide as well as too narrow."], "values": {"r²SCAN_gap_without_the_coupling_eV": 0.88, "r²SCAN_gap_with_the_coupling_eV": 0.87, "valence_top_at": "near k = (0.43, 0.43, 0.5)", "conduction_bottom_at": "near k = (0, 0, 0.42)", "valence_spin_splitting_meV": 0, "valence_spin_splitting_coefficient_α_eV_Å": 0, "conduction_spin_splitting_meV": 0, "conduction_spin_splitting_coefficient_α_eV_Å": 0}, "structure": {"cell": {"a": 6.483, "c": 6.788}, "sites": [["Os", "4f", 0.161, 0.161, 0], ["Ga", "4c", 0, 0.5, 0], ["Ga", "8j", 0.3456, 0.3456, 0.266]], "relaxed_in": "r²SCAN", "starting_structure": "a calculated one from the Materials Project"}, "ground_state": {"method": "r²SCAN", "program": "dft", "energy_above_hull_meV_per_atom": 0, "magnetic_order": "none"}, "notes_on_the_results": {"notes": ["Without the coupling, neither edge is a threefold level that lies clear of the other bands, so no split-off energy is given."]}, "run_times": {"this_property": ["r²SCAN+SOC single point with band energies (16 atoms, 36 k-points, with a search for the band edges over many further k-points): 17 s on 16 vCPUs (AMD EPYC)."]}}